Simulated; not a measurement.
{"material": "amorphous Sb₅₄Te₄₆", "family": "selector and phase-change alloys", "design": {"base": "Te", "second": "Sb", "second_percent": 54, "third": null, "third_percent": 0, "fourth": null, "fourth_percent": 0}, "nominal_atomic_percent": {"Sb": 54.0, "Te": 46.0}, "method": "One cell of this glass, which learned potentials quenched from the melt and DFT then relaxed. One cell's values scatter about the glass's. The melts were cooled under a load, which was chosen to bring six trial glasses near their measured densities. So fast a quench leaves more disorder than a real glass has, and the composition may really crystallise or unmix. The cells were relaxed in r²SCAN+rVV10 at one k-point, without spin, first by VASP and then more tightly by our DFT code, which moved this cell's atoms by up to 0.54 Å. The density, the neighbours, the spectrum and HSE06's levels are our DFT code's, of the cells as it left them. The moduli, the formation energy and any dielectric constant are VASP's, of the cells as VASP had left them. A cell counts as relaxed if no force is over 0.15 eV/Å. A learned potential proposes how the ions follow a strain or a field, and directions in which it slides are pinned. That can leave one cell's modulus a fifth too high. The moduli are Voigt's averages, an upper bound. Neighbours are counted within 0.4 Å of the sum of their covalent radii but not across four-membered rings, and their means are over the atoms. The mean bond length averages each kind of bond's median. The formation energy is from the elements' crystals and molecules, whose runs had their own cutoff and k-meshes, with no correction. The electrons' responses are plain r²SCAN's. The spectrum is our DFT code's, of independent electrons on a 2×2×2 mesh, with the empty bands raised by HSE06's shift. Tauc's line is fitted where α is 100,000 to 400,000 per cm. The index is at 1550 nm, from that spectrum alone. The index leaves out the defects' absorption, below the Tauc gap or under 0.25 eV in r²SCAN. A nearly gapless cell's index can be a fifth from the others'. In plain r²SCAN this cell's gap is 0.53 eV at Γ, but 0.33 eV on the spectrum's mesh, so a gap at Γ overstates its band gap.", "check_against_measurements": {"summary": "Against measurements on chalcogenide films and glasses, this method's mean error, and its root-mean-square error in a change, were: density 3% low and 4% (32 cases, and 1 with no value); Young's modulus 14% low and 20% (32 cases); index 7% high and 11% (18 cases); dielectric constant κ 4% high and 24% (8 cases, and 2 with no value); Tauc gap 22% low and 29% (27 cases). Over amorphous materials of all sorts, they were 1% high and 2% for 50 bond lengths, and 1% high and 13% for 53 coordination numbers. Between like materials the Tauc gap did no better than predicting no change. There were too few cases to judge dielectric constant κ. No formation energy or thermal conductivity was compared. The check didn't have our DFT code's relaxation, spectra and levels, so the errors with those are untested.", "properties": {"density": {"bar": "met", "least_change_taken_as_resolved": "10%"}, "Young's modulus": {"bar": "missed, with an error in a change of 20%, against a bar of 13% and 44% for predicting no change", "least_change_taken_as_resolved": "22%"}, "refractive index": {"bar": "missed, with an error in a change of 11%, against a bar of 3.5% and 22% for predicting no change", "least_change_taken_as_resolved": "13%"}, "mean bond length": {"bar": "missed, with an error in a change of 2.7% among films, against a bar of 2% and 22% for predicting no change", "least_change_taken_as_resolved": "4%"}, "mean coordination number": {"bar": "missed, with an error in a change of 13% (15% among films), against a bar of 10% and 69% for predicting no change", "least_change_taken_as_resolved": "17%"}}, "failed": {"Tauc gap, between like materials": "an error in a change of 29%, against a bar of 9% and 24% for predicting no change"}}, "atoms_in_the_cell": {"Sb": 54, "Te": 46}, "density_g_per_cm3": 6.021, "youngs_modulus_gpa": null, "mean_coordination": 2.86, "mean_bond_length_angstrom": 2.904, "formation_energy_ev_per_atom": 0.023, "refractive_index": 5.228, "bulk_modulus_gpa": null, "shear_modulus_gpa": null, "hse06_gap_between_levels_at_gamma_ev": 0.725, "failures": ["It gave no response to a field. The electrons didn't reach self-consistency."], "structure_from_the_learned_potential": {"cubic_cell_side_angstrom": 14.962, "positions_angstrom": {"Sb": [[12.449, 4.832, 9.801], [7.379, 2.104, 11.61], [12.25, 1.998, 7.447], [8.366, 4.204, 13.345], [14.183, 5.928, 11.795], [11.618, 2.146, 10.497], [1.18, 13.829, 3.083], [1.344, 11.875, 5.273], [3.789, 0.208, 14.955], [11.76, 14.308, 14.126], [0.861, 6.477, 7.723], [14.584, 8.105, 9.897], [7.314, 12.614, 10.125], [3.34, 2.612, 7.665], [4.155, 8.541, 3.004], [5.519, 3.908, 10.386], [8.852, 7.293, 4.903], [9.476, 2.284, 1.703], [12.077, 7.034, 13.487], [11.397, 9.933, 11.779], [11.307, 12.474, 10.246], [4.032, 3.43, 3.298], [1.665, 4.175, 14.903], [6.058, 1.189, 5.142], [0.382, 12.178, 10.373], [2.164, 8.756, 11.153], [13.13, 9.101, 4.503], [0.01, 3.954, 4.196], [10.329, 14.336, 4.393], [9.413, 5.53, 7.126], [6.932, 5.568, 1.518], [14.866, 1.76, 6.147], [6.38, 11.579, 0.206], [4.799, 7.158, 5.499], [4.621, 10.27, 13.229], [8.708, 7.837, 14.372], [2.183, 1.22, 11.202], [2.895, 13.359, 7.322], [9.125, 10.562, 13.511], [14.899, 11.358, 2.2], [11.238, 3.958, 5.472], [13.709, 0.047, 4.157], [12.373, 4.465, 0.126], [6.939, 6.447, 10.392], [9.56, 8.869, 9.811], [14.078, 8.267, 0.191], [14.172, 0.608, 0.289], [4.319, 12.655, 11.618], [2.084, 4.822, 11.106], [13.795, 12.905, 6.419], [10.471, 11.089, 1.22], [11.445, 7.398, 8.052], [7.88, 12.7, 4.604], [4.035, 12.369, 1.848]], "Te": [[3.972, 5.655, 1.494], [6.757, 2.708, 0.814], [9.641, 5.924, 11.261], [1.467, 8.071, 3.938], [6.746, 10.044, 11.217], [6.734, 5.121, 4.328], [9.263, 13.693, 11.895], [4.406, 0.518, 9.612], [13.586, 10.818, 8.396], [6.465, 14.476, 2.862], [10.67, 2.462, 13.52], [6.793, 14.008, 6.846], [12.94, 11.71, 14.876], [0.165, 10.199, 12.576], [2.529, 4.729, 5.422], [3.417, 6.416, 9.194], [2.261, 10.579, 0.526], [13.372, 14.068, 11.485], [3.134, 0.814, 5.429], [0.638, 14.567, 8.55], [7.373, 8.83, 1.733], [13.452, 5.971, 5.711], [6.142, 14.16, 13.73], [11.858, 8.274, 2.091], [4.615, 11.088, 4.284], [9.007, 1.975, 4.58], [3.857, 2.512, 13.254], [9.058, 2.418, 9.381], [14.485, 2.761, 13.354], [14.75, 5.814, 1.593], [12.784, 2.112, 2.254], [1.772, 2.14, 2.067], [12.344, 11.869, 4.042], [0.065, 3.789, 8.932], [3.11, 11.054, 9.281], [10.955, 14.482, 7.278], [2.271, 6.791, 13.318], [6.213, 6.829, 13.123], [10.127, 5.059, 2.05], [6.025, 3.555, 7.564], [1.948, 13.803, 12.873], [6.981, 8.761, 6.416], [9.054, 11.344, 8.234], [2.217, 8.939, 6.499], [9.696, 13.968, 1.251], [10.759, 9.359, 6.036]]}}, "structure_relaxed_by_dft": {"cubic_cell_side_angstrom": 15.085, "positions_angstrom": {"Sb": [[12.435, 4.862, 9.809], [7.525, 2.118, 11.597], [12.382, 1.896, 7.384], [8.423, 4.244, 13.386], [14.149, 5.743, 11.943], [11.821, 2.074, 10.262], [0.838, 14.023, 2.692], [1.437, 11.884, 5.256], [3.918, 0.402, 0.041], [12.059, 14.35, 14.507], [0.814, 6.777, 7.766], [14.697, 8.107, 10.072], [7.684, 13.26, 10.109], [3.353, 2.493, 7.599], [4.157, 8.559, 3.164], [5.722, 3.942, 10.3], [8.903, 7.415, 4.929], [9.556, 2.298, 1.721], [12.326, 7.029, 13.687], [11.425, 10.055, 11.851], [11.68, 12.651, 10.468], [4.039, 3.54, 3.303], [1.584, 4.316, 15.082], [6.177, 1.065, 5.035], [0.586, 12.223, 10.403], [2.168, 8.819, 11.211], [13.047, 9.077, 4.399], [15.025, 3.9, 4.124], [10.433, 14.461, 4.365], [9.403, 5.701, 7.225], [6.971, 5.64, 1.454], [0.056, 1.723, 6.2], [6.394, 11.641, 0.369], [4.941, 7.119, 5.631], [4.369, 10.21, 13.973], [8.584, 8.018, 14.231], [2.302, 1.444, 11.379], [2.999, 13.373, 7.299], [9.205, 10.779, 13.595], [14.727, 11.47, 2.249], [11.218, 4.046, 5.654], [13.856, 14.974, 4.414], [12.471, 4.518, 0.267], [7.171, 6.485, 10.253], [9.415, 9.267, 9.901], [14.739, 8.225, 14.887], [14.438, 0.616, 0.551], [4.219, 12.504, 12.188], [1.842, 4.376, 10.871], [14.065, 12.814, 6.479], [10.534, 10.865, 1.217], [11.294, 7.69, 8.212], [8.075, 12.69, 4.507], [4.187, 12.513, 2.087]], "Te": [[4.004, 5.728, 1.499], [6.819, 2.726, 0.934], [9.71, 5.94, 11.391], [1.478, 8.2, 4.073], [6.562, 10.938, 11.235], [6.797, 5.262, 4.323], [9.701, 14.048, 11.954], [4.327, 0.522, 9.673], [13.935, 10.608, 8.712], [6.662, 14.462, 2.774], [10.713, 2.638, 13.805], [6.81, 13.952, 6.693], [12.972, 11.644, 14.965], [0.427, 10.498, 12.744], [2.516, 4.712, 5.406], [3.275, 6.2, 9.157], [2.41, 10.475, 0.923], [13.743, 14.049, 11.833], [3.118, 0.681, 5.399], [0.613, 14.534, 8.431], [7.287, 8.853, 1.534], [13.429, 5.869, 5.643], [6.087, 14.134, 13.681], [11.949, 8.315, 1.947], [4.847, 11.081, 4.399], [9.036, 1.893, 4.643], [3.995, 2.645, 13.31], [9.185, 2.391, 9.368], [14.494, 3.049, 13.53], [14.945, 5.959, 1.716], [12.856, 2.126, 2.43], [1.836, 2.196, 2.075], [12.419, 11.855, 4.011], [15.01, 3.978, 8.765], [3.146, 11.005, 9.204], [11.017, 14.549, 7.294], [1.883, 6.971, 13.53], [6.142, 7.238, 12.822], [10.066, 5.095, 2.177], [6.042, 3.428, 7.492], [1.847, 14.105, 13.917], [7.032, 8.849, 6.48], [9.247, 11.675, 8.319], [2.176, 9.282, 6.608], [9.878, 14.026, 1.276], [10.763, 9.492, 6.063]]}}, "structure_as_vasp_had_left_it": {"cubic_cell_side_angstrom": 15.084, "positions_angstrom": {"Sb": [[12.425, 4.918, 9.799], [7.532, 2.058, 11.59], [12.4, 1.865, 7.408], [8.385, 4.167, 13.437], [14.153, 5.771, 11.946], [11.842, 2.116, 10.271], [0.86, 14.026, 2.678], [1.398, 11.931, 5.201], [4.021, 0.586, 0.113], [11.914, 14.312, 14.541], [0.865, 6.869, 7.72], [14.787, 8.166, 10.068], [7.47, 12.931, 10.289], [3.336, 2.558, 7.576], [4.134, 8.576, 3.123], [5.697, 3.871, 10.316], [8.954, 7.465, 4.9], [9.573, 2.244, 1.68], [12.314, 7.066, 13.686], [11.441, 9.983, 11.85], [11.6, 12.571, 10.416], [4.078, 3.53, 3.246], [1.566, 4.345, 15.013], [6.207, 1.112, 5.121], [0.556, 12.308, 10.42], [2.276, 8.908, 11.175], [13.117, 9.238, 4.43], [15.073, 3.887, 4.121], [10.397, 14.498, 4.458], [9.469, 5.707, 7.174], [6.957, 5.696, 1.442], [0.087, 1.701, 6.211], [6.406, 11.738, 0.351], [4.96, 7.136, 5.59], [4.495, 10.399, 13.732], [8.634, 7.888, 14.277], [2.266, 1.499, 11.334], [2.933, 13.421, 7.281], [9.183, 10.642, 13.573], [14.873, 11.403, 2.208], [11.263, 4.003, 5.626], [13.863, 14.964, 4.411], [12.437, 4.533, 0.27], [7.117, 6.432, 10.327], [9.472, 9.101, 9.899], [14.754, 8.244, 14.881], [14.286, 0.623, 0.545], [3.91, 12.85, 12.32], [1.816, 4.429, 10.842], [13.975, 12.781, 6.405], [10.621, 10.735, 1.238], [11.414, 7.649, 8.136], [8.036, 12.718, 4.669], [4.137, 12.529, 2.042]], "Te": [[4.005, 5.741, 1.462], [6.833, 2.7, 0.867], [9.693, 5.922, 11.424], [1.479, 8.179, 4.077], [6.713, 10.467, 11.464], [6.821, 5.27, 4.306], [9.598, 13.919, 11.926], [4.301, 0.58, 9.637], [13.956, 10.615, 8.732], [6.638, 14.461, 2.879], [10.703, 2.549, 13.843], [6.801, 14.032, 6.846], [12.997, 11.622, 14.951], [0.512, 10.544, 12.756], [2.554, 4.72, 5.354], [3.304, 6.224, 9.113], [2.427, 10.46, 0.883], [13.649, 14.036, 11.767], [3.086, 0.706, 5.397], [0.547, 14.55, 8.439], [7.227, 8.814, 1.502], [13.475, 5.843, 5.582], [6.12, 14.175, 13.632], [11.981, 8.309, 2.011], [4.831, 11.102, 4.357], [9.011, 1.967, 4.672], [3.987, 2.71, 13.268], [9.197, 2.409, 9.371], [14.484, 3.053, 13.475], [14.928, 5.942, 1.695], [12.836, 2.15, 2.404], [1.895, 2.147, 1.991], [12.37, 11.939, 3.939], [14.988, 4.047, 8.718], [3.19, 11.007, 9.177], [10.974, 14.536, 7.354], [1.881, 6.972, 13.51], [6.155, 7.022, 12.962], [10.106, 5.091, 2.162], [6.045, 3.47, 7.488], [1.965, 14.071, 14.085], [7.049, 8.851, 6.465], [9.125, 11.557, 8.375], [2.242, 9.335, 6.598], [9.805, 14.073, 1.324], [10.787, 9.537, 6.066]]}}, "notes_on_the_results": {"why_null": "Values of youngs_modulus_gpa, bulk_modulus_gpa and shear_modulus_gpa that aren't known to be sound are left out."}, "run_times": ["melt and quench on a learned NEP in LAMMPS, and an anneal on PET-MAD-S 1.6, 6 runs (100 atoms): 1,356 to 1,401 s each on 4 vCPUs (AMD EPYC).", "r²SCAN+rVV10 relaxation in our DFT code, 6 runs (100 atoms): 61 to 158 s each on 8 vCPUs (AMD EPYC).", "r²SCAN optical spectrum and HSE06 levels in our DFT code, 6 runs (100 atoms): 124 to 224 s each on 16 vCPUs (AMD EPYC)."]}